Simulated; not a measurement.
{"property": "core-level binding energies and their shifts (XPS)", "surface": "bare NiAl(110)", "species": "SiH2Cl2 (dichlorosilane), adsorbed whole. Its Si is bonded to 2 Ni of the surface; 2 of its H are each bonded to 1 Ni of the surface.", "structure_from": "r²SCAN+rVV10 in our DFT code relaxed it, after a search with a learned potential. It's the lowest structure found in which the adsorbate stays whole, and its reactions, which may lead lower, weren't searched for. In that functional it lies at -1.31 eV from the clean slab and the free adsorbate.", "series": ["Core levels after adsorption of the chlorosilanes on bare NiAl(110), changing the number of Cl", "Core levels after adsorption of the disubstituted silanes, SiH2X2, on bare NiAl(110), changing the group X", "Core levels after adsorption of SiH2Cl2 on bare silicides and aluminides, changing the compound"], "slab": "The slab was cut from the bulk crystal, with 4 atomic layers. The lowest 2 are held at the bulk's places. Here its cell has 32 Ni, 32 Al, Si, 2 H and 2 Cl in all, on 0.92 nm², which makes 1.08 of the added species per nm².", "definition": "A binding energy is the energy that takes one electron out of that atom's core shell, with the other electrons relaxed and the nuclei held, as in the main line of an X-ray photoelectron spectrum (XPS). It counts from the Fermi level. For a shift from a gas, the clean face's work function is added. A shift is this line less the other, so that a positive one is a higher binding energy. Its initial-state part is the change in the depth of the shell's Kohn–Sham level without a hole, and its final-state part is the rest, which is negative where the hole is better screened. Satellites, multiplets and vibrations are left out.", "method": "Plane-wave PAW DFT in VASP 6.6.1, in r²SCAN, RPBE and PBEsol, all on that one structure, with a cutoff of 450 eV, real-space projectors, Gaussian smearing of 0.15 eV, a Γ-centred 3×3 mesh, and the Coulomb kernel cut off across the vacuum. The PAW files are Ni, Al_GW, Si_GW, H and Cl_GW. Each energy is the difference of two self-consistent total energies, with and without the hole (ΔSCF). The hole is spherical and has no spin, and the rest of the core is frozen. The runs have no spin. The electron goes to the Fermi level. Our own classical correction, for a charge and its mirror image with the calculated dipole, takes out the repulsion of the hole's periodic images. Charges are Bader's, from critic2, and count the hole's own. They're only a rough guide to a shift, since a hole makes its atom's basin swell, and the border between two atoms of one element moves easily. So a species' gain of Bader electrons overstates what the hole draws from the slab, most of all where its atom is bonded to the surface. A bond here is a distance within about 0.4 Å of the sum of two covalent radii. For H that is 0.3 Å, but one of the species' that bridges to the surface stays bonded until it's about a fifth further off than in the free molecule.", "scale": "The calculation gives only differences, so each functional is made to match one measured line of each element, which no shift depends on: Si 2p3/2 at 107.1 eV in SiH4 gas (our estimate from the 107.3 eV that Ozaki et al., 2016 give for Si 2p, which we take for the doublet's centre); Cl 2p3/2 at 207.39 eV in HCl gas (as given by Beach, 1985); Ni 2p3/2 at 852.8 eV from the Fermi level in NiAl (as given by Hsu et al., 1988); Al 2p3/2 at 72.7 eV from the Fermi level in aluminium (as given by Preobrajenski et al., 2021).", "known_errors": "Our lab check was on faces of metals, clean and with atoms or small molecules. r²SCAN missed 19 measured shifts of the substrate's own top atoms by 0.07 eV on average, or 20% of their mean size (RPBE by 0.06 eV and PBEsol by 0.06 eV), and by 0.1 at most, and had the right sign in 15 of the 15 of 0.2 eV or more. It missed 34 binding energies by 0.20 eV on average, or 0.05% (RPBE by 0.26 eV and PBEsol by 0.27 eV), and by 0.7 at most. In a change of those from one species or surface to another it missed by 0.29 eV, or 23% of the changes' mean size. That met our own marks. It had no case like this one, with such a species on this sort of substrate, so these values' errors may be larger. The scale of Al is set in a metallic crystal, and carries over to other materials less well. On such scales r²SCAN's binding energies of gases were off from measurements by -0.1 to +0.1 eV for Sn, -1.2 to -0.3 eV for Ti, -1.1 to -0.3 eV for Cr, +0.3 to +0.4 eV for Fe and +0.2 to +0.9 eV for Co (at most 0.3%), and no other element was tested. A distance between such a line and another element's has that error too, and shifts between like compounds should be surer. On the molecules by which we chose the PAW files, r²SCAN's shifts differed on average from those of all-electron PySCF, whose whole core relaxes, by 0.18 eV for Si (7%; 6 molecules; 0.11 eV in the final-state part alone), 0.09 eV for Cl (3%; 7 molecules; 0.03 eV in the final-state part alone), 0.08 eV for Ni (8%; 3 molecules; 0.23 eV in the final-state part alone) and 0.15 eV for Al (6%; 6 molecules; 0.09 eV in the final-state part alone). In tests on Al, Cu or Ru, a line moved by 0.02 eV on average and 0.07 at most with the holes twice as far apart, at the same coverage (6 holes, in PBEsol); by 0.01 eV on average and 0.02 at most with a finer k-mesh (6 holes, in PBEsol); by 0.04 eV on average and 0.14 at most with a cutoff of 600 eV and exact projectors (6 holes, in r²SCAN). At the top of a tall species the holes' distance moved one by 0.11 eV. No thicker slab of a metal was tested. No shift of a surface species from a free molecule was checked against measurements, and such a one also has the error of the face's vacuum level. The lines are for this coverage, and include the field of the species in the other cells. In three PBEsol tests outside metals, a quarter of the coverage moved a line by 0.14 to 0.37 eV, or 14 to 27% of the species' change to the vacuum level. A line also depends on its structure: bonds 0.02 Å shorter moved one molecule's Hf 4f by 0.22 eV.", "doubts_on_the_structure": ["It counts as whole, but has 2 Si–H bonds stretched by over 18%, and so has gone part of the way to a reaction."], "substrate": {"about": "Its own lines are of a hole in a supercell of 128 atoms of the bulk crystal, at the slab's calculated lattice. The scales' crystals have lattices of their own, so even a pure metal's line can differ a little from the one that sets its scale.", "binding_energy_eV": {"Ni 2p3/2": {"r²SCAN": 852.87, "RPBE": 852.87, "PBEsol": 852.87}, "Al 2p3/2": {"r²SCAN": 72.42, "RPBE": 72.48, "PBEsol": 72.46}}, "clean_face's_work_function_eV": {"r²SCAN": 4.83, "RPBE": 4.62, "PBEsol": 4.81}, "work_function_with_the_species_in_r²SCAN_eV": 4.96}, "lines": [{"line": "Si 2p3/2", "atom": "Si1", "which_is": "Si in SiH2Cl2, bonded to 2 H and 2 Cl, and to 2 Ni of the surface", "atoms_like_it_with_itself": 1, "bond_lengths_ang": {"H": [1.77, 1.77], "Cl": [2.08, 2.08], "surface Ni": [2.25, 2.25]}, "height_over_the_clean_face's_outermost_heavy_atom_ang": 1.8, "binding_energy_eV": {"r²SCAN": 101.46, "RPBE": 101.4, "PBEsol": 101.41}, "shifts": [{"from": "free SiH2Cl2's Si bonded to 2 H and 2 Cl", "eV": {"r²SCAN": -2.57, "RPBE": -2.67, "PBEsol": -2.52}, "initial-state_part_in_r²SCAN_eV": 0.73, "final-state_part_in_r²SCAN_eV": -3.3}], "in_r²SCAN": {"bader_charge_without_and_with_the_hole_e": [1.95, 0.89], "species'_gain_of_bader_electrons_with_the_hole": 1.15, "correction_for_the_hole's_images_already_included_eV": -0.01}}, {"line": "Cl 2p3/2", "atom": "Cl2", "which_is": "Cl in SiH2Cl2, bonded to Si", "atoms_like_it_with_itself": 2, "bond_lengths_ang": {"Si": [2.08]}, "height_over_the_clean_face's_outermost_heavy_atom_ang": 3.1, "binding_energy_eV": {"r²SCAN": 199.19, "RPBE": 199.2, "PBEsol": 199.2}, "shifts": [{"from": "free SiH2Cl2's Cl bonded to Si", "eV": {"r²SCAN": -2.44, "RPBE": -2.57, "PBEsol": -2.44}, "initial-state_part_in_r²SCAN_eV": 0.12, "final-state_part_in_r²SCAN_eV": -2.56}], "in_r²SCAN": {"bader_charge_without_and_with_the_hole_e": [-0.75, -0.07], "species'_gain_of_bader_electrons_with_the_hole": 0.69, "correction_for_the_hole's_images_already_included_eV": -0.08}}, {"line": "Ni 2p3/2", "atom": "Ni3", "which_is": "surface Ni bonded to H, 6 Al and 4 Ni, and to Si of the species", "atoms_like_it_with_itself": 2, "bond_lengths_ang": {"H": [1.53], "Al": [2.51, 2.53, 2.54, 2.54, 2.57, 2.57], "Ni": [2.79, 2.92, 2.94, 2.96], "species Si": [2.25]}, "height_over_the_clean_face's_outermost_heavy_atom_ang": 0.1, "binding_energy_eV": {"r²SCAN": 853.43, "RPBE": 853.39, "PBEsol": 853.38}, "shifts": [{"from": "the substrate's own line", "eV": {"r²SCAN": 0.56, "RPBE": 0.52, "PBEsol": 0.5}, "initial-state_part_in_r²SCAN_eV": 0.62, "final-state_part_in_r²SCAN_eV": -0.06}], "in_r²SCAN": {"bader_charge_without_and_with_the_hole_e": [-1.34, -0.57], "correction_for_the_hole's_images_already_included_eV": 0.0}}], "agreement_of_the_functionals": {"shifts_whose_sign_they_agree_on": 3, "shifts_whose_sign_they_disagree_on": 0, "their_mean_span": "0.12 eV, or 6% of the shifts' mean size"}, "clean_face's_top_atoms'_binding_energies_in_r²SCAN_eV": ["Ni bonded to 6 Al and 4 Ni, 0.2 Å deep: 852.50", "Ni bonded to 8 Al and 6 Ni, 2.1 Å deep: 852.83"], "structure": {"about": "In Å, with z along the outward normal. The atoms with lines are numbered, and the rest of the species and the slab's nearest atoms follow.", "cell_ang": [[11.43, 0.0, 0.0], [-5.715, 8.082, 0.0], [0.0, 0.0, 20.0]], "atoms": ["Si1 0.00 0.00 0.00", "Cl2 -0.05 -1.63 1.29", "Ni3 1.40 -0.02 -1.77", "H 1.75 -0.06 -0.28", "H -1.75 0.06 -0.28", "Cl 0.05 1.63 1.29", "Ni -1.40 0.02 -1.77", "Al 2.88 -2.05 -1.85", "Al 2.88 2.04 -1.85", "Al 0.00 0.00 -3.89", "Al 0.00 -2.13 -1.90", "Al 2.84 0.00 -3.89", "Al 0.01 2.13 -1.90", "Al -2.88 2.05 -1.85", "Al -2.88 -2.04 -1.85", "Ni 1.43 -2.00 -3.92", "Ni 4.32 0.00 -2.03", "Ni 1.43 2.00 -3.93", "Ni -4.32 0.00 -2.03"]}, "run_times": ["the ground state of a slab in VASP, in PBEsol and then RPBE and then r²SCAN (69 atoms): 840 s on 16 vCPUs (AMD EPYC).", "a core hole of a slab in VASP, in PBEsol and then RPBE and then r²SCAN, 3 runs (69 atoms): 817 to 900 s each on 16 vCPUs (AMD EPYC, Intel Xeon)."]}